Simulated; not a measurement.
{"series": "B between the atoms in 3C-SiC, at each charge, as a scatterer of heat", "what_changes": "the charge", "about": "These values are gathered from the members' own records, and the series may have further members that aren't given here. A pair of members is compared in the methods that have both. The methods disagree on it if two put it in opposite orders, each by more than any stated margin, and it's otherwise too close to tell if one is within that margin. Signs are counted likewise. A percentage is null where the mean size is within the margin. Agreement between methods doesn't show that they're right.", "quantities": [{"quantity": "the thermal resistivity that 1e20 defects per cm³ add at 300 K, in m K/kW", "methods_and_checks": ["Each value is from VASP's force constants in that method, our T-matrix for one defect, and phono3py's Boltzmann equation, with our own sum over the three lowest branches. HSE06 and PBEsol take part of their force constants from r²SCAN, so the three aren't independent. Scattering by free carriers is left out, and for dopants that give them the measured added resistivity is typically four times r²SCAN's. For other impurities r²SCAN's is typically off by a factor of 1.6, either way. Both missed our pass mark of 1.5. Defects nearly always lower the conductivity, so the tally of signs says little here."], "members": [{"member": "a charge of +3", "r²SCAN": 1.06, "HSE06": 1.0, "PBEsol": 1.08}, {"member": "a charge of +1", "r²SCAN": 1.51, "HSE06": 1.46, "PBEsol": 1.5}], "agreement": {"all methods": {"on_each_member's_sign": {"agree": 2, "disagree": 0}, "on_each_pair's_order": {"agree": 1, "disagree": 0}}, "HSE06 against r²SCAN": {"on_each_member's_sign": {"agree": 2, "disagree": 0}, "on_each_pair's_order": {"agree": 1, "disagree": 0}, "mean_difference": -0.055, "mean_absolute_difference_as_percent_of_the_mean_size": 4.3, "mean_absolute_difference_in_changes_between_members_as_percent_of_their_mean_size": 2.2}, "PBEsol against r²SCAN": {"on_each_member's_sign": {"agree": 2, "disagree": 0}, "on_each_pair's_order": {"agree": 1, "disagree": 0}, "mean_difference": 0.005, "mean_absolute_difference_as_percent_of_the_mean_size": 1.2, "mean_absolute_difference_in_changes_between_members_as_percent_of_their_mean_size": 6.7}}}, {"quantity": "the fall in the conductivity, as a mean over directions, at 300 K with 1e20 defects per cm³, in per cent", "methods_and_checks": ["Each value is from VASP's force constants in that method, our T-matrix for one defect, and phono3py's Boltzmann equation, with our own sum over the three lowest branches. HSE06 and PBEsol take part of their force constants from r²SCAN, so the three aren't independent. Scattering by free carriers is left out, and for dopants that give them the measured added resistivity is typically four times r²SCAN's. For other impurities r²SCAN's is typically off by a factor of 1.6, either way. Both missed our pass mark of 1.5. Defects nearly always lower the conductivity, so the tally of signs says little here."], "members": [{"member": "a charge of +3", "r²SCAN": 33.6, "HSE06": 34.1, "PBEsol": 33.3}, {"member": "a charge of +1", "r²SCAN": 41.9, "HSE06": 43.0, "PBEsol": 41.0}], "agreement": {"margin": 1.0, "all methods": {"on_each_member's_sign": {"agree": 2, "disagree": 0}, "on_each_pair's_order": {"agree": 1, "disagree": 0}}, "HSE06 against r²SCAN": {"on_each_member's_sign": {"agree": 2, "disagree": 0}, "on_each_pair's_order": {"agree": 1, "disagree": 0}, "mean_difference": 0.8, "mean_absolute_difference_as_percent_of_the_mean_size": 2.1, "mean_absolute_difference_in_changes_between_members_as_percent_of_their_mean_size": 7.2}, "PBEsol against r²SCAN": {"on_each_member's_sign": {"agree": 2, "disagree": 0}, "on_each_pair's_order": {"agree": 1, "disagree": 0}, "mean_difference": -0.6, "mean_absolute_difference_as_percent_of_the_mean_size": 1.6, "mean_absolute_difference_in_changes_between_members_as_percent_of_their_mean_size": 7.2}}}]}